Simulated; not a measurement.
{"property": "formation energy and charge levels of a defect in a 2D semiconductor or insulator", "host": "monolayer MoSe₂ (2H)", "formula": "MoSe2", "defect": "Mn on a site of Mo beside a vacancy on a site of Se", "symbol": "Mn_Mo–v_Se", "series": ["Atoms on a site of Mo, beside a vacancy on a site of Se, in monolayer MoSe₂, with what is put in changing", "Monolayers with Mn on the site of a cation beside a vacancy on the site of an anion, with the host changing"], "method": "Plane-wave PAW DFT in our DFT code, on a free-standing monolayer that repeats only in its plane, with no symmetry and no vibrations. r²SCAN+rVV10 made 85 rough relaxations in a cell of 48 sites at one k-point, from different sites, remade bonds, random moves and net spins, and from the lowest neutral shapes among 120 relaxations in the learned potential PET-MAD and in another. r²SCAN+rVV10 relaxed the lowest few at each charge in the main cell of 108 sites at Γ, and HSE06, which has no dispersion here, relaxed the lowest few of those, and each charge's shape at the next. r²SCAN+rVV10 also tried HSE06's lowest. rev-vdW-DF2 relaxed only r²SCAN+rVV10's lowest, or failing that HSE06's. Each of these three functionals has its own lattice, which is held. Forces were brought under 0.025 eV/Å. The charges from −2 to +2 were tried. The screened hybrid is a single point on HSE06's structure. It is r²SCAN with a share of exact exchange that follows the sheet's calculated screening, from 6% at short range to 100% at long range. Spin–orbit coupling is only in the values that name it, which are single points with any moment along the normal. Each listed charge's lowest state in the main cell was tested by our DFT code's search for lower electronic states. A charged cell is corrected to a lone defect by our own form of the dielectric-slab correction (after Komsa and others, Phys. Rev. X 4, 031044), with r²SCAN+rVV10's static polarisabilities and the far atoms' potentials. The large cell has 243 sites.", "lab_check_and_known_error": "This kind missed its lab check for levels, sites and ionisation energies, and passed it for the type of doping. The levels were measured by tunnelling in Mo and W dichalcogenides on substrates, while these sheets are free, and are themselves uncertain by 0.1 to 0.35 eV. With spin–orbit shifts added, HSE06's one-electron levels missed 21 measured depths by 0.30 eV on average (14% of the gap, against a mark of 10%), mostly by being shallower, and ordered 87% of clearly different pairs rightly. Its charge transition levels missed 12 by 0.29 eV (15%), the screened hybrid's by 0.27 (14%), and both ordered only 55% rightly. HSE06 had the measured type of doping in 24 of 26 cases, and the site, shape or spin in 10 of 14, some of them measured on thicker crystals, and two hosts' ionisation energies missed by 3% on average. Before doubtful measurements were set aside those were 25 of 29, 10 of 15 and, for three hosts, 6%. No formation energy was checked against a measurement. In r²SCAN+rVV10, and mostly in Mo and W dichalcogenides, a cell about twice as large moved formation energies and levels by 0.02 eV on average (under 1% of the mean energy or gap), though a shallow carrier's can move by 0.2. In that functional VASP repeated 49 formation energies to 0.02 eV on average (0.7% of their mean size), and 99 levels to under 0.01 eV (0.3% of the gap). In 59 cases from across this kind, a search with three times the starts found an HSE06 state that was over 0.1 eV lower (4% of a typical gap) at 10 of 195 charges, by up to 0.85 eV, though at none in a Mo or W dichalcogenide.", "definitions": "A defect counts as named while its guests stay near their sites and no other atom leaves its own by most of a bond. Other defects of the same atoms, such as swaps, weren't searched in full. Charge transition levels are thermodynamic, between the lowest shapes and spins found at each charge, and include the weakly screened energy of charging a sheet in vacuum. Of the band gaps, only the screened hybrid's and G₀W₀'s have that energy too, so a level just beyond another method's edge (a negative depth) can be inside a free sheet's gap. The screened hybrid's depths can be a few tenths of an eV too large, as its gap is mostly wider than G₀W₀'s and lacks spin–orbit coupling. A substrate or a dielectric would narrow the gap, and make donors and acceptors shallower. A carrier spreads over the cell if its mean weight on the outer half of the atoms is over 60% of that on all. A charge that is only such a carrier isn't counted, and a method that doesn't hold a charge has no value for its levels. A defect that is positive at mid-gap acts as a donor, and one that is negative as an acceptor, while a neutral one may still be a deep trap. There two charges are given where a level lies within 0.1 eV, and a neutral defect's spread carrier counts as given up. The screening length is 2π times the in-plane polarisability. One-electron levels are Kohn–Sham eigenvalues above that method's valence band, aligned by the far atoms with no charge correction. They're among the ten bands on either side of the last filled one, less those that spread over the cell. Without spin or spin–orbit coupling each holds two electrons. HSE06's solid reservoirs have r²SCAN+rVV10's cells, which are scaled to its own minimum unless they hold layers, chains or molecules. In a limit that is rich in one of the host's elements, the monolayer sets the other's, and no further compound is considered. A method in which the monolayer is unstable against its elements has no such limits. Heights count from the bent sheet, and nearest atoms are in Å from the defect's middle, with z along the normal. Moments are Hirshfeld's. A small v is a vacancy.", "notes": ["The functionals differ over magnetic metals, and HSE06 suits them least, so formation energies from metallic Mn are less sure, though the levels don't rest on that. In HSE06, r²SCAN+rVV10 and rev-vdW-DF2 that metal has 4.0, 2.8 and 0.5 μB, and a cohesion of 2.3, 3.3 and 4.0 eV an atom.", "Mn_Mo–v_Se(+1) has opposed moments in HSE06, which favours them, so it may be a broken-symmetry stand-in for the true spin state. Its largest moment is 3.5 μB there, and 3.0 in r²SCAN+rVV10.", "Mn_Mo–v_Se(+1) ended with other moments in rev-vdW-DF2 than it started with.", "Mn_Mo–v_Se(0) has another spin within 0.05 eV in HSE06, so its spin is undecided.", "Mn_Mo–v_Se(0) has opposed moments in HSE06, which favours them, so it may be a broken-symmetry stand-in for the true spin state. Its largest moment is 3.5 μB there, and 2.8 in r²SCAN+rVV10.", "Mn_Mo–v_Se(0) ended with other moments in rev-vdW-DF2 than it started with.", "Mn_Mo–v_Se(-1) has opposed moments in HSE06, which favours them, so it may be a broken-symmetry stand-in for the true spin state. Its largest moment is 3.4 μB there, and 2.9 in r²SCAN+rVV10.", "Mn_Mo–v_Se(-1) ended with other moments in rev-vdW-DF2 than it started with.", "Mn_Mo–v_Se(-2) has opposed moments in HSE06, which favours them, so it may be a broken-symmetry stand-in for the true spin state. Its largest moment is 3.6 μB there, and 3.2 in r²SCAN+rVV10.", "Mn_Mo–v_Se(-2) ended with other moments in rev-vdW-DF2 than it started with.", "In r²SCAN+rVV10 the level to the charge +2 lies well inside the valence band, and isn't listed."], "host_values": {"lattice_constants_Å": {"HSE06": [3.281], "r²SCAN+rVV10": [3.304], "rev-vdW-DF2": [3.304]}, "bonds_in_HSE06_Å": {"Mo–Se": [2.51]}, "band_gap_eV": {"HSE06": 1.98, "screened hybrid": 2.44, "r²SCAN+rVV10": 1.57, "rev-vdW-DF2": 1.49, "r²SCAN+rVV10 with spin–orbit coupling": 1.46, "G₀W₀ from r²SCAN, on HSE06's structure": 2.18}, "valence_band_from_the_vacuum_eV": {"HSE06": -5.72, "screened hybrid": -5.99, "r²SCAN+rVV10": -5.58, "rev-vdW-DF2": -5.53, "r²SCAN+rVV10 with spin–orbit coupling": -5.48}, "static_screening_length_in_r²SCAN+rVV10_Å": 49.5, "carriers_trapped_by_the_perfect_sheet": {"about": "In the same cells and methods, the sheet with no defect was searched for a pair of holes or of electrons that traps itself, from joined atoms and broken bonds, and in HSE06 for a single carrier, from a few distortions. A positive depth means that they are lower trapped than in the band, and a negative one that the state is metastable. No barrier to trapping was calculated, and none of this was checked against a measurement.", "states": [{"carriers": "an electron", "structure_in_HSE06": "No bond is made or broken. The largest moment is 0.53 μB, on Mo.", "transition": "(0/-1)", "below_the_conduction_band_eV": {"HSE06": -0.29, "screened hybrid": -0.07}}]}, "formation_energy_eV_per_formula_unit": {"HSE06": -2.31, "r²SCAN+rVV10": -2.05, "rev-vdW-DF2": -1.85}}, "formation_energy_when_neutral_eV": {"from α-Mn, bcc Mo and solid Se (P3_121)": {"HSE06": 3.91, "r²SCAN+rVV10": 3.55, "rev-vdW-DF2": 3.51, "r²SCAN+rVV10 in the large cell": 3.56}, "on the two limits": "They are lower bounds, since a guest's own compounds with the host's elements may form first, which can raise them by several eV.", "Mo-rich, with Mn from α-Mn": {"HSE06": 2.76, "r²SCAN+rVV10": 2.53, "rev-vdW-DF2": 2.59}, "Se-rich, with Mn from α-Mn": {"HSE06": 1.6, "r²SCAN+rVV10": 1.51, "rev-vdW-DF2": 1.67}}, "energy_to_part_it_into_its_two_neutral_defects_eV": {"HSE06": 1.24, "r²SCAN+rVV10": 0.98, "rev-vdW-DF2": 0.76}, "charge_with_the_Fermi_level_at_mid_gap": {"HSE06": "0", "screened hybrid": "0", "r²SCAN+rVV10": "0", "rev-vdW-DF2": "0"}, "charges_stable_within_the_gap": {"HSE06": [1, 0, -1], "screened hybrid": [1, 0, -1]}, "charge_transition_levels": [{"transition": "(+1/0)", "from_the_vacuum_eV": {"HSE06": -5.49, "screened hybrid": -5.48, "r²SCAN+rVV10": -5.48, "rev-vdW-DF2": -5.72, "r²SCAN+rVV10 with spin–orbit coupling": -5.47, "r²SCAN+rVV10 in the large cell": -5.48}, "above_the_valence_band_eV": {"HSE06": 0.23, "screened hybrid": 0.51, "r²SCAN+rVV10": 0.1, "rev-vdW-DF2": -0.18, "r²SCAN+rVV10 with spin–orbit coupling": 0.01, "r²SCAN+rVV10 in the large cell": 0.1}, "below_the_conduction_band_eV": {"HSE06": 1.74, "screened hybrid": 1.93, "r²SCAN+rVV10": 1.47, "rev-vdW-DF2": 1.68, "r²SCAN+rVV10 with spin–orbit coupling": 1.45, "r²SCAN+rVV10 in the large cell": 1.47}}, {"transition": "(0/-1)", "from_the_vacuum_eV": {"HSE06": -4.42, "screened hybrid": -4.45, "r²SCAN+rVV10": -4.47, "rev-vdW-DF2": -4.35, "r²SCAN+rVV10 with spin–orbit coupling": -4.47, "r²SCAN+rVV10 in the large cell": -4.48}, "above_the_valence_band_eV": {"HSE06": 1.3, "screened hybrid": 1.53, "r²SCAN+rVV10": 1.11, "rev-vdW-DF2": 1.18, "r²SCAN+rVV10 with spin–orbit coupling": 1.01, "r²SCAN+rVV10 in the large cell": 1.1}, "below_the_conduction_band_eV": {"HSE06": 0.67, "screened hybrid": 0.9, "r²SCAN+rVV10": 0.46, "rev-vdW-DF2": 0.31, "r²SCAN+rVV10 with spin–orbit coupling": 0.45, "r²SCAN+rVV10 in the large cell": 0.47}}, {"transition": "(-1/-2)", "from_the_vacuum_eV": {"HSE06": -3.57, "screened hybrid": -3.48, "r²SCAN+rVV10": -3.46, "rev-vdW-DF2": -3.37, "r²SCAN+rVV10 with spin–orbit coupling": -3.46, "r²SCAN+rVV10 in the large cell": -3.48}, "above_the_valence_band_eV": {"HSE06": 2.15, "screened hybrid": 2.51, "r²SCAN+rVV10": 2.12, "rev-vdW-DF2": 2.17, "r²SCAN+rVV10 with spin–orbit coupling": 2.02, "r²SCAN+rVV10 in the large cell": 2.1}, "below_the_conduction_band_eV": {"HSE06": -0.18, "screened hybrid": -0.07, "r²SCAN+rVV10": -0.54, "rev-vdW-DF2": -0.67, "r²SCAN+rVV10 with spin–orbit coupling": -0.56, "r²SCAN+rVV10 in the large cell": -0.53}, "notes_on_the_results": {"caution": ["In HSE06 and the screened hybrid the perfect sheet's own level for trapped electrons is deeper than this one or within 0.2 eV of it, so in this step the defect holds them little better, if at all."]}}], "agreement_of_the_methods": "HSE06, r²SCAN+rVV10 and rev-vdW-DF2 agree on the sign of the formation energy from the elements, and span 0.40 eV, or 10% of the largest. HSE06, screened hybrid, r²SCAN+rVV10 and rev-vdW-DF2 agree on its charge at mid-gap. From the vacuum, the 4 functionals' (+1/0) levels span 0.24 eV, or 12% of HSE06's gap. From the vacuum, the 4 functionals' (0/-1) levels span 0.12 eV, or 6% of HSE06's gap. From the vacuum, the 4 functionals' (-1/-2) levels span 0.20 eV, or 10% of HSE06's gap.", "states": [{"charge": 1, "method": "HSE06", "net_spin_μB": 2, "structure": "One Mn lies 0.14 Å along the normal and 0.32 Å sideways from a site of Mo, with 5 Se at 2.42 (×3), 2.44 and 2.49 Å and 4 Mo at 3.06 (×2) and 3.33 (×2) Å. A site of Se is empty, and around it Mo–Mo is 3.33 Å, against 3.28 Å in the perfect sheet. The two sites are 2.52 Å apart.", "largest_moments_μB": ["Mn 3.49", "Mo -0.32", "Mo -0.30", "Mo -0.29", "Mo 0.28", "Mo -0.27", "Mo -0.23"], "Bader_charges_e": ["Mn +0.97"], "one_electron_levels_in_the_gap_eV": {"HSE06": ["0.93: up, empty, 65% on Mo, 32% on Se", "1.28: up, empty, 55% on Mo, 36% on Se, 9% on Mn", "1.40: up, empty, 64% on Mo, 31% on Se, 5% on Mn", "1.52: up, empty, 64% on Mo, 32% on Se", "1.62: up, empty, 61% on Se, 23% on Mn, 16% on Mo", "1.02: down, empty, 62% on Mo, 32% on Se, 6% on Mn", "1.60: down, empty, 72% on Mo, 23% on Se, 5% on Mn", "1.86: down, empty, 59% on Mo, 34% on Se, 8% on Mn", "1.89: down, empty, 66% on Mo, 32% on Se"], "r²SCAN+rVV10 with spin–orbit coupling": ["0.48: empty", "0.53: empty", "0.84: empty", "0.96: empty", "0.99: empty", "1.05: empty", "1.23: empty", "1.30: empty", "1.38: empty"]}, "charge_correction_eV": 0.72, "nearest_atoms": ["Mn 0.00 -1.11 -0.19", "Se 0.00 1.02 -1.49", "Se 1.61 -1.68 1.54", "Se -1.62 -1.69 1.54", "Se 1.70 -1.80 -1.76", "Se -1.71 -1.80 -1.76", "Mo -1.66 2.14 -0.10", "Mo 1.67 2.14 -0.11", "Mo 1.68 -3.66 -0.05", "Mo -1.68 -3.66 -0.05", "Se -3.21 1.12 1.58", "Se 3.21 1.13 1.59", "Se -1.61 3.93 1.63", "Se 1.61 3.92 1.63", "Mo 3.30 -0.76 -0.08", "Mo -3.31 -0.77 -0.08", "Se 0.00 -4.61 -1.68", "Se 0.00 -4.56 1.60"], "next_states_found": [{"higher_by_eV": {"HSE06": 0.17}, "net_spin_μB": 4, "structure": "One Mn lies 0.15 Å along the normal and 0.39 Å sideways from a site of Mo, with 5 Se at 2.41 (×2), 2.45 (×2) and 2.52 Å and 4 Mo at 2.98, 3.04, 3.30 and 3.43 Å. A site of Se is empty, and around it Mo–Mo is 3.37 Å, against 3.28 Å in the perfect sheet. The two sites are 2.52 Å apart. Its moments are opposed (a broken-symmetry state), so this isn't a true gap between multiplets."}, {"higher_by_eV": {"HSE06": 0.57}, "net_spin_μB": 6, "structure": "One Mn lies 0.17 Å along the normal and 0.43 Å sideways from a site of Mo, with 5 Se at 2.42 (×2), 2.43 (×2) and 2.54 Å and 4 Mo at 2.97, 2.99, 3.38 and 3.44 Å. A site of Se is empty, and around it Mo–Mo is 3.47 Å, against 3.28 Å in the perfect sheet. The two sites are 2.51 Å apart."}]}, {"charge": 0, "method": "HSE06", "net_spin_μB": 1, "structure": "One Mn lies 0.12 Å along the normal and 0.20 Å sideways from a site of Mo, with 5 Se at 2.43 (×3), 2.45 and 2.50 Å and 5 Mo at 3.15 (×2), 3.29, 3.34 and 3.51 Å. A site of Se is empty, and around it Mo–Mo is 3.29 Å, against 3.28 Å in the perfect sheet. The two sites are 2.52 Å apart.", "largest_moments_μB": ["Mn 3.45", "Mo -1.03", "Mo 0.45", "Mo -0.37", "Mo -0.33", "Mo -0.32", "Mo -0.30"], "Bader_charges_e": ["Mn +0.97"], "one_electron_levels_in_the_gap_eV": {"HSE06": ["0.07: up, filled, 69% on Mo, 30% on Se", "1.29: up, empty, 61% on Mo, 33% on Se, 6% on Mn", "1.41: up, empty, 57% on Mo, 36% on Se, 8% on Mn", "1.66: up, empty, 57% on Mo, 36% on Se, 8% on Mn", "1.69: up, empty, 60% on Se, 23% on Mn, 17% on Mo", "0.12: down, filled, 68% on Mo, 28% on Se", "0.19: down, filled, 57% on Mo, 35% on Se, 8% on Mn", "1.71: down, empty, 71% on Mo, 23% on Se, 6% on Mn", "1.95: down, empty, 67% on Mo, 31% on Se"], "r²SCAN+rVV10 with spin–orbit coupling": ["0.12: filled", "0.16: filled", "0.80: empty", "0.99: empty", "1.19 (×2): empty", "1.42 (×2): empty"]}, "nearest_atoms": ["Mn -0.01 -1.05 -0.18", "Se 1.59 -1.71 1.53", "Se -1.60 -1.75 1.55", "Se -1.68 -1.85 -1.74", "Se 1.68 -1.84 -1.74", "Se 0.02 0.99 -1.64", "Mo 1.66 2.05 -0.13", "Mo -1.63 2.07 -0.13", "Mo -1.67 -3.72 -0.05", "Mo 1.69 -3.70 -0.05", "Se -3.18 1.05 1.57", "Se 3.22 1.07 1.58", "Se 1.61 3.84 1.61", "Se -1.58 3.85 1.61", "Mo -3.29 -0.85 -0.06", "Mo 3.32 -0.82 -0.07"], "next_states_found": [{"higher_by_eV": {"HSE06": 0.01}, "net_spin_μB": 3, "structure": "One Mn lies 0.13 Å along the normal and 0.34 Å sideways from a site of Mo, with 5 Se at 2.42 (×4) and 2.50 Å and 4 Mo at 3.05 (×2) and 3.35 (×2) Å. A site of Se is empty, and around it Mo–Mo is 3.39 Å, against 3.28 Å in the perfect sheet. The two sites are 2.52 Å apart. Its moments are opposed (a broken-symmetry state), so this isn't a true gap between multiplets."}, {"higher_by_eV": {"HSE06": 0.4}, "net_spin_μB": 5, "structure": "One Mn lies 0.15 Å along the normal and 0.39 Å sideways from a site of Mo, with 5 Se at 2.39, 2.41, 2.43, 2.45 and 2.51 Å and 4 Mo at 2.98, 3.06, 3.28 and 3.49 Å. A site of Se is empty, and around it Mo–Mo is 3.49 Å, against 3.28 Å in the perfect sheet. The two sites are 2.52 Å apart. Its moments are opposed (a broken-symmetry state), so this isn't a true gap between multiplets."}]}, {"charge": -1, "method": "HSE06", "net_spin_μB": 2, "structure": "One Mn lies 0.12 Å along the normal and 0.22 Å sideways from a site of Mo, with 5 Se at 2.43 (×4) and 2.50 Å and 6 Mo at 3.14 (×2), 3.33 (×2) and 3.49 (×2) Å. A site of Se is empty, and around it Mo–Mo is 3.20 Å, against 3.28 Å in the perfect sheet. The two sites are 2.52 Å apart.", "largest_moments_μB": ["Mn 3.43", "Mo -0.34", "Mo -0.33", "Mo -0.33", "Mo -0.33", "Mo 0.18", "Mo 0.18"], "Bader_charges_e": ["Mn +0.98"], "one_electron_levels_in_the_gap_eV": {"HSE06": ["0.19: up, filled, 68% on Mo, 30% on Se", "0.57: up, filled, 64% on Mo, 33% on Se", "1.51: up, empty, 56% on Mo, 35% on Se, 9% on Mn", "1.85 (×2): up, empty, 46% on Se, 38% on Mo, 16% on Mn", "0.15: down, filled, 68% on Mo, 28% on Se", "0.29: down, filled, 65% on Mo, 29% on Se, 6% on Mn", "0.55: down, filled, 60% on Mo, 31% on Se, 9% on Mn", "1.94: down, empty, 75% on Mo, 23% on Se"], "r²SCAN+rVV10 with spin–orbit coupling": ["0.08: filled", "0.23 (×2): filled", "0.43: filled", "0.62: filled", "1.17: empty", "1.35: empty", "1.44: empty"]}, "charge_correction_eV": 0.72, "nearest_atoms": ["Mn 0.00 -1.06 -0.19", "Se 1.60 -1.71 1.53", "Se -1.60 -1.71 1.53", "Se -1.69 -1.83 -1.75", "Se 1.70 -1.83 -1.75", "Se 0.00 0.96 -1.67", "Mo 1.60 2.04 -0.13", "Mo -1.60 2.04 -0.13", "Mo 1.70 -3.69 -0.05", "Mo -1.70 -3.69 -0.05", "Se -3.18 1.08 1.57", "Se 3.19 1.08 1.57", "Se -1.58 3.84 1.60", "Se 1.58 3.84 1.60", "Mo 3.32 -0.80 -0.08", "Mo -3.32 -0.81 -0.08", "Se 0.00 -4.63 -1.67"], "next_states_found": [{"higher_by_eV": {"HSE06": 0.16}, "net_spin_μB": 4, "structure": "One Mn lies 0.14 Å along the normal and 0.39 Å sideways from a site of Mo, with 5 Se at 2.41 (×4) and 2.49 Å and 4 Mo at 3.01, 3.04, 3.32 and 3.42 Å. A site of Se is empty, and around it Mo–Mo is 3.52 Å, against 3.28 Å in the perfect sheet. The two sites are 2.52 Å apart. Its moments are opposed (a broken-symmetry state), so this isn't a true gap between multiplets."}, {"higher_by_eV": {"HSE06": 0.43}, "net_spin_μB": 6, "structure": "One Mn lies 0.12 Å along the normal and 0.39 Å sideways from a site of Mo, with 5 Se at 2.40 (×2), 2.45 (×2) and 2.58 Å and 4 Mo at 2.98, 3.07, 3.26 and 3.48 Å. A site of Se is empty, and around it Mo–Mo is 3.44 Å, against 3.28 Å in the perfect sheet. The two sites are 2.52 Å apart. Its moments are opposed (a broken-symmetry state), so this isn't a true gap between multiplets."}]}, {"charge": -2, "method": "HSE06", "net_spin_μB": 3, "structure": "One Mn lies 0.09 Å along the normal and 0.13 Å sideways from a site of Mo, with 5 Se at 2.45 (×4) and 2.56 Å and 6 Mo at 3.24 (×2), 3.31 (×2) and 3.44 (×2) Å. A site of Se is empty, and around it Mo–Mo is 3.15 Å, against 3.28 Å in the perfect sheet. The two sites are 2.51 Å apart.", "largest_moments_μB": ["Mn 3.63", "Mo -0.46", "Mo -0.46", "Mo 0.30", "Mo 0.30", "Se -0.12", "Mo -0.08"], "Bader_charges_e": ["Mn +1.02"], "one_electron_levels_in_the_gap_eV": {"HSE06": ["0.18: up, filled, 68% on Mo, 30% on Se", "0.68: up, filled, 64% on Mo, 33% on Se", "0.87: up, filled, 55% on Mo, 36% on Se, 9% on Mn", "1.91: up, empty, 65% on Mo, 31% on Se", "0.19: down, filled, 71% on Mo, 26% on Se", "0.32: down, filled, 62% on Mo, 29% on Se, 9% on Mn", "0.49: down, filled, 60% on Mo, 33% on Se, 7% on Mn", "0.61: down, filled, 61% on Mo, 31% on Se, 8% on Mn"], "r²SCAN+rVV10 with spin–orbit coupling": ["0.12: filled", "0.29 (×2): filled", "0.37: filled", "0.51: filled", "0.80: filled", "0.94: filled", "1.45: empty"]}, "charge_correction_eV": 2.9, "nearest_atoms": ["Mn 0.00 -1.01 -0.16", "Se 1.58 -1.78 1.53", "Se -1.58 -1.78 1.53", "Se -1.66 -1.89 -1.73", "Se 1.66 -1.89 -1.73", "Se 0.00 1.01 -1.73", "Mo -1.58 2.05 -0.18", "Mo 1.58 2.05 -0.18", "Se 3.14 1.04 1.54", "Se -3.13 1.03 1.54", "Se -1.57 3.82 1.58", "Se 1.57 3.82 1.58", "Mo -1.66 -3.80 -0.04", "Mo 1.66 -3.80 -0.04", "Mo -3.30 -0.88 -0.08", "Mo 3.31 -0.88 -0.08"], "next_states_found": [{"higher_by_eV": {"HSE06": 0.13}, "net_spin_μB": 5, "structure": "One Mn lies 0.10 Å along the normal and 0.40 Å sideways from a site of Mo, with 5 Se at 2.41 (×4) and 2.51 Å and 4 Mo at 3.03 (×2) and 3.36 (×2) Å. A site of Se is empty, and around it Mo–Mo is 3.53 Å, against 3.28 Å in the perfect sheet. The two sites are 2.52 Å apart. Its moments are opposed (a broken-symmetry state), so this isn't a true gap between multiplets."}, {"higher_by_eV": {"HSE06": 0.13}, "net_spin_μB": 1, "structure": "One Mn lies 0.12 Å along the normal and 0.26 Å sideways from a site of Mo, with 5 Se at 2.43 (×4) and 2.47 Å and 4 Mo at 3.10 (×2) and 3.39 (×2) Å. A site of Se is empty, and around it Mo–Mo is 3.53 Å, against 3.28 Å in the perfect sheet. The two sites are 2.52 Å apart. Its moments are opposed (a broken-symmetry state), so this isn't a true gap between multiplets."}]}], "lowest_neutral_shapes_of_the_search": [{"method": "r²SCAN+rVV10, roughly, in the small cell", "above_the_lowest_eV": 0.0, "net_spin_μB": 1, "structure": "One Mn lies 0.13 Å along the normal and 0.17 Å sideways from a site of Mo, with 5 Se at 2.41 (×2) and 2.44 (×3) Å and 6 Mo at 3.16, 3.19, 3.28, 3.34, 3.46 and 3.48 Å. A site of Se is empty, and around it Mo–Mo is 3.25 Å, against 3.30 Å in the perfect sheet. The two sites are 2.53 Å apart."}, {"method": "r²SCAN+rVV10, roughly, in the small cell", "above_the_lowest_eV": 0.47, "net_spin_μB": 5, "structure": "One Mn lies 0.17 Å along the normal and 0.43 Å sideways from a site of Mo, with 5 Se at 2.37, 2.39, 2.41 and 2.45 (×2) Å and 4 Mo at 2.93, 3.02, 3.31 and 3.47 Å. A site of Se is empty, and around it Mo–Mo is 3.52 Å, against 3.30 Å in the perfect sheet. The two sites are 2.52 Å apart."}], "run_times": ["r²SCAN+rVV10 single point in our DFT code (48 atoms): 16 s on 4 vCPUs (AMD EPYC).", "r²SCAN+rVV10 rough relaxations of the search, up to eight in turn, in our DFT code, 20 runs (47 atoms): 57 to 4,008 s each on 4 vCPUs (AMD EPYC, Intel Xeon).", "relaxations with a learned potential, and not DFT (47 atoms): 9 s on one shared H100.", "relaxations with the learned potential PET-MAD, and not DFT (47 atoms): 90 s on 16 vCPUs (Intel Xeon).", "r²SCAN+rVV10 single point in our DFT code, 6 runs (107 to 108 atoms): 37 to 228 s each on 16 vCPUs (AMD EPYC, AMD EPYC 9755, Intel Xeon).", "r²SCAN+rVV10 relaxation in our DFT code, 15 runs (107 atoms): 125 to 561 s each on 16 vCPUs (AMD EPYC, Intel Xeon).", "HSE06 single point in our DFT code (108 atoms): 18 s on one H200.", "HSE06 relaxation in our DFT code, 16 runs (107 atoms): 22 to 59 s each on one H100.", "HSE06 search for a lower electronic state in our DFT code, 4 runs (107 atoms): 65 to 77 s each on one H100.", "r²SCAN+rVV10 search for a lower electronic state in our DFT code, 6 runs (107 atoms): 256 to 1,496 s each on 16 vCPUs (AMD EPYC, AMD EPYC 9755, Intel Xeon).", "screened hybrid single point in our DFT code (108 atoms): 23 s on one H200.", "screened hybrid single point with a search for a lower electronic state in our DFT code, 4 runs (107 atoms): 110 to 127 s each on one H100.", "rev-vdW-DF2 single point in our DFT code (108 atoms): 30 s on 16 vCPUs (AMD EPYC).", "rev-vdW-DF2 relaxation with a search for a lower electronic state in our DFT code, 4 runs (107 atoms): 196 to 355 s each on 16 vCPUs (AMD EPYC, AMD EPYC 9755).", "r²SCAN+rVV10 spin–orbit single point in our DFT code (108 atoms): 14 s on one H200.", "r²SCAN+rVV10 spin–orbit single point with a search for a lower electronic state in our DFT code, 4 runs (107 atoms): 49 to 78 s each on one H100.", "r²SCAN+rVV10 single point in our DFT code (243 atoms): 17 s on one H200.", "r²SCAN+rVV10 relaxation in our DFT code, 4 runs (242 atoms): 30 to 38 s each on one H100."]}